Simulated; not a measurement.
{"property": "capture of carriers at a defect's level", "host": "α-Al₂O₃", "formula": "Al2O3", "space_group": "R-3c", "defect": "Ge on a site of Al next to a vacancy of Al", "symbol": "Ge_Al–v_Al", "level": "(0/-1)", "method": "Every value is calculated by DFT, and not measured, in our plane-wave PAW DFT code. Each is under its method's name: the screened hybrid HSE06; DD-r²SCAN, which is r²SCAN with a share of 1/ε∞ = 0.322 of unscreened exact exchange; the middle-range hybrid HISS; or plain r²SCAN, whose gap is too narrow. The cell has 190 sites, on r²SCAN's lattice, with one mean-value k-point and smooth cutoffs centred on 510 eV (HSE06 and HISS) and 540 eV (DD-r²SCAN and r²SCAN). Each charge's start came from a search of many sites, shapes and spins in r²SCAN and HSE06, on an earlier build. HSE06 relaxed those starts. To find two states that a downhill path joins, one charge's structure is then given the other charge and relaxed. Each method relaxed both states at those spins, and followed each along the line through the minima, with closed shells kept unpolarised. Lower electronic states were searched for at both minima's structures, and not at the other points. The points take a looser SCF tolerance than the default, which moved a test's energy by under 0.2 meV. Where the carrier leaves its orbital on the defect, the difference of the two curves is extended as a straight line. Levels have Kumagai and Oba's correction (Phys. Rev. B 89, 195205), and count from that method's own band edges. The ions beyond the cell are added, as a second vibration that a point charge displaces, to the relaxation energies, Huang–Rhys factors, light, barriers and cross-sections. Cross-sections follow Alkauskas, Yan and Van de Walle (Phys. Rev. B 90, 075202), on each method's anharmonic curves. All take HSE06's electron–phonon coupling with the bands within 26 meV of the edge, uncorrected for the cell's charge, and a point charge's Sommerfeld factor at HSE06's harmonic mean mass. That analysis is by our own code. There is no spin–orbit coupling, dispersion term, vibrational entropy or narrowing of the gap by vibrations.", "lab_check": {"result": "This kind missed most of the marks that were set before it was compared with measurements. Only its levels passed. The figures are HSE06's, mostly for Si, Ge and GaN, and no gate oxide or silicon nitride was checked.", "levels": "Passed in HSE06 and DD-r²SCAN, and missed in the other two. 55 of 57 were found, and missed by 0.13 eV on average (10% of the gap), and by up to 0.67. DD-r²SCAN's missed by 0.13, HISS's by 0.18 and r²SCAN's by 0.28. Differences within a host missed by 0.14 eV, which is 90% of their mean size, though those over 0.2 eV had the right sign in 93% of pairs. The only three in oxides (Ga₂O₃ and ZnO) were all about 0.4 eV too shallow (34 to 71% of their depth). HSE06's gaps of GaN and AlN are 8% too narrow, and the other hybrids' 5 to 16% too wide. Oxides' gaps may be further off.", "relaxation_energies": "Missed. 20 were too large by 0.17 eV on average (53% of the measured mean), as an offset and not a factor, and the other hybrids' were larger still. In GaN about 0.07 eV of that comes from how the measured ones are defined. Changes within a host were good to 28%, and those over 0.1 eV had the right sign in 96% of pairs. Ten phonon energies were 37% too low, largely as they leave out the ions beyond the cell.", "light": "Missed. All 16 energies were too low, by 0.45 eV on average (17%; DD-r²SCAN's missed by 12% and HISS's by 11%) and by up to 1.3 in ZnO, though changes over 0.2 eV within a host all had the right sign. Ten widths in GaN were within 11% on average, but their order was unreliable.", "cross_sections": "Missed badly. 30 of 44 got a value. The 16 that release under three times their relaxation energy were off by a median factor of 10, and by up to 10⁵. The other 14 were off by a median factor of about 6,000, and by up to 10¹⁰ or more, nearly all too low, as were all 7 at attractive centres.", "barriers": "Missed. The cross-sections' own had a value for only 11, which missed by 0.02 eV on average, or as much as their size. Of the 16 classical barriers on the curves, 8 were under 0.1 eV, and the rest were 0.12 to 2.3 eV. So a high barrier or a small cross-section here doesn't show that the real capture is slow."}, "known_error": "A random sample, of 69 levels of 25 defects, was repeated in HSE06 in a cell about twice as large, at one k-point. In gaps over 2 eV the levels moved by 0.3% of the gap on average, the relaxation energies by 1.5% of their mean and the barriers by 5% of theirs. In narrower gaps those were 1.3%, 7% and 27%, the last mostly in a few cases. Cross-sections typically moved under twofold, but at worst by over 10⁵ (in Ge). By the later, fuller set of those repeats, about one in nine distances between the minima, and one in seven Huang–Rhys factors, moved by 10% or more. Searching 26 crossings in all coordinates changed their barriers by about 20% of their mean, and lowered 5 by over 0.1 eV. In a small cell, VASP's HSE06 repeated 172 sums of the two relaxation energies to 0.3% of their mean in the wider gaps, and to 0.5% in the narrower. In one more it ended in another electronic state, and was 55% higher. A barrier that rests on an extended curve is rough. Searching 61 defects again, with three times the random moves, found a lower state at 7 of their 183 stable charges (4%).", "definitions": "Q is the mass-weighted distance along the straight line from the higher charge's minimum (x = 0) to the lower's (x = 1). A charge's relaxation energy is its energy at the other's structure above its own minimum. Its phonon energy is from the cell's curvature along Q about that minimum, and its Huang–Rhys factor counts the phonons in its relaxation. A barrier on the curves is the least classical energy at which the two states meet, with the carrier at its band's edge. Tunnelling or a crossing off the line can make a real activation energy far lower, and a repulsive centre's field adds to it. Marcus's is (released − λ)²/4λ, for the mean relaxation energy λ, where the two are within twofold. A capture is inverted if it releases more than the final charge's relaxation energy. Light's energies are vertical ones, between the level and that band's edge. They're given where they lie in the gap and both charges keep the carrier on the defect, and don't show that it glows. A width is at half height, for a Gaussian. It takes one vibration along the line for all those in the cell, and so is narrower than they would give wherever soft and stiff ones both take part. A cross-section is for direct capture by many phonons alone, into one final structure, and is the coefficient over √(3kT/m), with the density-of-states mass. It leaves out capture through excited or hydrogen-like states, other vibrations, Auger capture and light, so a real one can be far larger. The carrier is taken to be in its band, though many oxides trap holes by themselves. A host's atom between the sites, with an empty site beside it, has sometimes just swung aside by about 1 Å, with its bonds whole. A small v is a vacancy.", "notes_with_values_in_HSE06_unless_they_name_another_method": ["Some of these results are doubtful; see the notes after them."], "band_gap_eV": {"HSE06": 8.11, "DD-r²SCAN": 10.15, "HISS": 9.45, "r²SCAN": 7.15}, "level_above_valence_band_eV": {"HSE06": 1.26, "DD-r²SCAN": 2.34, "HISS": 1.79, "r²SCAN": 0.64}, "distance_between_the_minima_u½Å": {"HSE06": 1.47, "DD-r²SCAN": 1.6, "HISS": 1.6, "r²SCAN": 1.06}, "longest_move_of_an_atom_Å": {"HSE06": 0.16, "DD-r²SCAN": 0.19, "HISS": 0.18, "r²SCAN": 0.1}, "part_of_each_relaxation_energy_from_ions_beyond_the_cell_eV": 0.39, "states": [{"charge": 0, "net_spin_μB": 2, "structure_in_HSE06": "One Al lies between the sites, with 6 O at 1.91 to 1.93 Å. One Ge lies on a 6-fold site of Al, with 6 O at 1.84 to 1.95 Å. A 6-fold site of Al is empty, 1.92 Å from the Al and 6.29 Å from the Ge. A 6-fold site of Al is empty, 1.93 Å from the Al and 2.44 Å from the Ge. The two empty sites are 3.85 Å apart. Those two atoms are 4.37 Å apart.", "relaxation_energy_eV": {"HSE06": 1.11, "DD-r²SCAN": 1.54, "HISS": 1.53, "r²SCAN": 0.61}, "phonon_energy_meV": {"HSE06": 59, "DD-r²SCAN": 62, "HISS": 62, "r²SCAN": 47}, "Huang_Rhys_factor": {"HSE06": 16.0, "DD-r²SCAN": 22.0, "HISS": 22.0, "r²SCAN": 8.3}}, {"charge": -1, "net_spin_μB": 1, "structure_in_HSE06": "One Al lies between the sites, with 6 O at 1.91 to 1.93 Å. One Ge lies on a 6-fold site of Al, with 6 O at 1.84 to 1.95 Å. A 6-fold site of Al is empty, 1.92 Å from the Al and 6.30 Å from the Ge. A 6-fold site of Al is empty, 1.93 Å from the Al and 2.45 Å from the Ge. The two empty sites are 3.85 Å apart. Those two atoms are 4.38 Å apart.", "relaxation_energy_eV": {"HSE06": 1.25, "DD-r²SCAN": 1.62, "HISS": 1.63, "r²SCAN": 0.77}, "phonon_energy_meV": {"HSE06": 65, "DD-r²SCAN": 67, "HISS": 67, "r²SCAN": 54}, "Huang_Rhys_factor": {"HSE06": 17.0, "DD-r²SCAN": 22.0, "HISS": 22.0, "r²SCAN": 11.0}}], "electron_capture": {"reaction": "Ge_Al–v_Al(0) + e⁻ → Ge_Al–v_Al(-1)", "centre": "neutral", "energy_released_eV": {"HSE06": 6.85, "DD-r²SCAN": 7.81, "HISS": 7.65, "r²SCAN": 6.51}, "barrier_rests_on_an_extended_curve_in": "HSE06, DD-r²SCAN, HISS and r²SCAN", "barrier_on_the_curves_eV": {"HSE06": "over 2.5", "DD-r²SCAN": "over 2.5", "HISS": "over 2.5", "r²SCAN": "over 2.5"}, "Marcus's_barrier_eV": {"HSE06": "over 2.5", "DD-r²SCAN": "over 2.5", "HISS": "over 2.5", "r²SCAN": "over 2.5"}, "emitted_light_eV": {"HSE06": 5.6, "DD-r²SCAN": 6.19, "HISS": 6.03, "r²SCAN": 5.74}, "its_width_at_0_K_eV": {"HSE06": 0.63, "DD-r²SCAN": 0.79, "HISS": 0.79, "r²SCAN": 0.6}, "absorbed_light_that_frees_the_carrier_eV": {"HSE06": 7.96, "DD-r²SCAN": 9.35, "HISS": 9.18, "r²SCAN": 7.13}, "doubts_on_the_cross_section": "In HSE06 the capture releases over three times its relaxation energy, where one vibration gives far too little, and other routes usually take over.", "direct_multiphonon_cross_section_at_300_K_cm²": {"HSE06": "under 1e-24", "DD-r²SCAN": "under 1e-24", "HISS": "under 1e-24", "r²SCAN": "under 1e-24"}, "in_HSE06": {"coupling_eV_per_u½Å": 0.013, "coupling_taken_at": "Ge_Al–v_Al(0)", "Sommerfeld_factor_at_300_K": 1.0}}, "hole_capture": {"reaction": "Ge_Al–v_Al(-1) + h⁺ → Ge_Al–v_Al(0)", "centre": "attractive", "energy_released_eV": {"HSE06": 1.26, "DD-r²SCAN": 2.34, "HISS": 1.79, "r²SCAN": 0.64}, "barrier_rests_on_an_extended_curve_in": "HSE06, DD-r²SCAN and HISS", "barrier_on_the_curves_eV": {"HSE06": 0.0, "HISS": 0.01, "r²SCAN": 0.0}, "Marcus's_barrier_eV": {"HSE06": 0.0, "DD-r²SCAN": 0.09, "HISS": 0.01, "r²SCAN": 0.0}, "emitted_light_eV": {"HSE06": 0.15, "DD-r²SCAN": 0.8, "HISS": 0.26}, "absorbed_light_that_frees_the_carrier_eV": {"HSE06": 2.51, "DD-r²SCAN": 3.96, "HISS": 3.42, "r²SCAN": 1.41}, "doubts_on_the_cross_section": "A value over 2.0e-14 cm² passes what s-wave scattering allows at 300 K, so it only shows that the capture is very fast.", "direct_multiphonon_cross_section_at_300_K_cm²": {"HSE06": 1.8e-13, "DD-r²SCAN": 1.9e-14, "HISS": 1.5e-13, "r²SCAN": 1.3e-13}, "its_range_among_the_hybrids_in_decades": 1.0, "in_HSE06": {"coupling_eV_per_u½Å": 0.046, "coupling_taken_at": "Ge_Al–v_Al(0)", "Sommerfeld_factor_at_300_K": 15.0, "coefficient_at_300_K_cm³_per_s": 1.4e-06, "cross_section_cm²": {"150 K": 3.6e-13, "450 K": 1.1e-13}, "its_activation_energy_near_300_K_eV": -0.03}}, "agreement_between_methods": {"the_level_lies": {"in the gap's lower half": "HSE06, DD-r²SCAN, HISS and r²SCAN"}, "the_lower_barrier_on_the_curves_is": {"the hole's": "HSE06, DD-r²SCAN, HISS and r²SCAN"}, "the_electron's_capture_is": {"inverted": "HSE06, DD-r²SCAN, HISS and r²SCAN"}, "the_hole's_capture_is": {"inverted": "HSE06, DD-r²SCAN, HISS and r²SCAN"}, "range_of_λ_among_the_hybrids_as_percent_of_its_mean": 28}, "atoms_in_HSE06": {"orbital_that_takes_the_carrier": "By Löwdin's projections at x = 0.5 and one k-point, which can make like atoms differ, it has 64% on O14 (mostly p), 9% on O19 (mostly p) and 7% on O13 (mostly p), and 2% on the half of the atoms that is furthest from the defect.", "bonds_and_near_distances_that_change_most_Å_from_0_to_-1": ["O17–Al3 1.931 → 2.077", "Al3–O14 1.909 → 1.773", "O14–Al2 1.975 → 1.841", "Al4–O14 1.903 → 1.794", "Al4–O20 1.875 → 1.969", "Al2–O16 1.840 → 1.921", "O14–O7 4.023 → 3.979", "O5–O13 3.918 → 3.957", "O15–O13 2.633 → 2.670"], "shortest_distances_between_a_vacancy's_neighbours_Å": ["O–O 2.63 → 2.64 (2.53 in the perfect crystal)", "O–O 2.63 → 2.67 (2.53 in the perfect crystal)", "O–O 2.66 → 2.66 (2.53 in the perfect crystal)", "O–O 2.67 → 2.67 (2.53 in the perfect crystal)", "O–O 2.67 → 2.67 (2.53 in the perfect crystal)", "O–O 2.72 → 2.70 (2.53 in the perfect crystal)"], "columns": "atom | place at x = 0, in Å from the defect's middle | move to x = 1, in Å | moments at x = 0 and 1, in μB | Bader charges likewise", "about_those_places": "The cell is periodic, and some of these atoms lie nearer to each other, or to the defect's middle, by their images in the next cell than by these places."}, "curves_in_HSE06": {"columns": "x | Q in u½Å | the cell's energy in eV above its own minimum, of Ge_Al–v_Al(0) | of Ge_Al–v_Al(-1). Brackets mark a point that the curve leaves out, as one charge's electrons are changing their state there or before it, and a dash one that wasn't obtained.", "points": ["-1.67 | -2.46 | 2.604 | –", "-1.23 | -1.81 | 1.403 | –", "-0.81 | -1.19 | 0.604 | (2.111)", "-0.40 | -0.59 | 0.146 | 1.408", "0.00 | 0.00 | 0.000 | 0.856", "0.25 | 0.37 | 0.054 | 0.536", "0.50 | 0.73 | 0.212 | 0.255", "0.75 | 1.10 | 0.452 | 0.066", "1.72 | 2.53 | – | 0.614", "2.08 | 3.05 | – | 1.415", "2.44 | 3.58 | – | 2.618"]}, "host_crystal": {"primitive_cell_Å": ["-4.7596 0.0000 0.0000", "2.3798 -4.1219 0.0000", "-2.3798 1.3740 4.3321"], "supercell_matrix": [[-2, -3, -1], [0, 2, -1], [3, 0, -1]], "nearest_image_Å": 12.7, "means_over_directions_in_r²SCAN": {"optical_permittivity": 3.1, "static_permittivity": 10.1, "mean_longitudinal_optical_phonon_meV": 108}, "masses_of_one_band_and_valley_in_HSE06": {"electron": {"density_of_states": 0.38, "harmonic_mean": 0.38}, "hole": {"density_of_states": 2.1, "harmonic_mean": 0.9}}}, "notes_on_the_results": {"notes_with_values_in_HSE06_unless_they_name_another_method": ["This Ge_Al–v_Al(0) lies 0.10 eV above the lowest that was found at that charge, and so is metastable. The level between the two charges' lowest states is at 1.36 eV from the valence band's edge.", "In HSE06 the carrier moves to other atoms on the way to the conduction band, and the curves follow it. Its first orbital might give a lower barrier.", "In HSE06 the carrier changes its orbital on the defect between the minima. The curves keep to one orbital, so barriers beyond that change are less sure."]}, "run_times": ["HSE06 relaxation and search for lower electronic states in our DFT code, 4 runs (189 atoms): 24 to 55 s each on one H100.", "HSE06 in our DFT code: both charges' relaxations, the points of both curves, and the searches for lower electronic states (189 atoms): 207 s on one H100.", "HSE06 relaxation of the perfect supercell, and band edges in the primitive cell, in our DFT code (190 atoms): 22 s on one H200.", "HSE06 electron–phonon couplings with the band edges in our DFT code (189 atoms): 136 s on one H100.", "DD-r²SCAN in our DFT code: both charges' relaxations, the points of both curves, and the searches for lower electronic states (189 atoms): 287 s on one H100.", "DD-r²SCAN relaxation of the perfect supercell, and band edges in the primitive cell, in our DFT code (190 atoms): 14 s on one H200.", "HISS in our DFT code: both charges' relaxations, the points of both curves, and the searches for lower electronic states (189 atoms): 232 s on one H100.", "HISS relaxation of the perfect supercell, and band edges in the primitive cell, in our DFT code (190 atoms): 28 s on one H200.", "r²SCAN in our DFT code: both charges' relaxations, the points of both curves, and the searches for lower electronic states (189 atoms): 941 s on 32 vCPUs (Intel Xeon 6975P-C).", "r²SCAN relaxation of the perfect supercell, and band edges in the primitive cell, in our DFT code (190 atoms): 12 s on 32 vCPUs (AMD EPYC)."]}